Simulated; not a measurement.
{"formula": "C16H12O4Sn", "space_group": "P-42_1c", "property": "relaxed structure and formation energy", "method": {"name": "r²SCAN+rVV10", "program": "dft", "known_error": "On molecular and organic crystals with hydrogen in our tests, none with a Hubbard U, it put 14 formation energies 0.1 eV per atom below their measured enthalpies, and made volumes 5% too small, on average. Its competing phases and elements may have used any of our builds. Put on one zero, their energies agreed within 0.13 meV per atom in nine of ten, but about one magnetic run in fifty ended in another state."}, "notes": ["The values with spin–orbit coupling rest on a further run, with no atom moved. All the others leave it out.", "The hull is built from a list of measured and predicted phases of these elements, in the same method. Most of those were relaxed by a learned potential and then loosely by DFT, which in a few left the potential's cell as it was.", "The formation energy leaves out zero-point energy, which matters with so much hydrogen.", "The cohesive energy is relative to free atoms, and not to free molecules.", "An organic compound can lie far above the hull and still keep, since its bonds change only over high barriers.", "The groups are judged by their atoms' distances, and leave out bonds to metals.", "A label such as H1 counts that element's sites, in the structure's order.", "Our list of phases has no other structure of this formula, so none was compared.", "In a crystal of molecules, the gap in r²SCAN+rVV10 was typically 35 to 45% narrower than by G₀W₀ in our tests."], "values": {"formation_energy_eV_per_atom": -0.032, "energy_above_hull_meV_per_atom": 417, "cohesive_energy_eV_per_atom": 5.07, "band_gap_eV": 4.04, "gap_is_direct": false, "least_direct_gap_eV": 4.06, "density_g_per_cm3": 1.79, "volume_Å3_per_atom": 10.89, "magnetic_order": "none", "formation_energy_with_spin_orbit_eV_per_atom": -0.032, "band_gap_with_spin_orbit_eV": 4.04, "least_direct_gap_with_spin_orbit_eV": 4.06, "covalent_groups_of_non_metals_per_formula_unit": {"C4H3O": 4}, "dimensions_of_bonding": 0, "is_polar": false, "nearest_neighbours_Å": {"H–C": 1.08, "C–C": 1.36, "C–O": 1.36, "Sn–C": 2.12}, "neighbours": {"Sn": "4 C at 2.12 Å [SnC₄ tetrahedron]", "H1, H2 and H3": "1 C at 1.08 Å", "C1": "1 C at 1.37 Å, 1 O at 1.38 Å (C–C–O 109°) and 1 Sn at 2.12 Å", "C2": "1 H at 1.08 Å, 1 O at 1.36 Å and 1 C at 1.36 Å (O–C–C 110°)", "C3 and C4": "1 H at 1.08 Å and 2 C at 1.36 to 1.43 Å (C–C–C 106 to 107°)", "O": "2 C at 1.36 and 1.38 Å (107° apart)"}, "lowest_mixture_of_other_formulas": [{"formula": "C", "share_of_atoms": 0.424}, {"formula": "CH4", "space_group": "I-43m", "share_of_atoms": 0.303, "formation_energy_eV_per_atom": -0.258, "structure_is_from": "the Materials Project"}, {"formula": "H2O", "space_group": "R-3", "share_of_atoms": 0.182, "formation_energy_eV_per_atom": -1.067, "structure_is_from": "the Materials Project"}, {"formula": "SnO2", "space_group": "P4_2/mnm", "share_of_atoms": 0.091, "formation_energy_eV_per_atom": -1.953, "structure_is_from": "the Materials Project"}], "energy_above_that_mixture_meV_per_atom": 417}, "structure": {"cell": {"a": 10.832, "c": 6.128}, "sites": [["Sn", "2a", 0, 0, 0], ["H", "8e", 0.1092, 0.4136, 0.34], ["H", "8e", 0.1048, 0.6369, 0.5664], ["H", "8e", 0.1433, 0.1829, 0.5986], ["C", "8e", 0.0181, 0.8405, 0.1985], ["C", "8e", 0.0451, 0.3377, 0.3319], ["C", "8e", 0.0608, 0.6907, 0.4402], ["C", "8e", 0.1015, 0.8059, 0.3538], ["O", "8e", 0.0727, 0.2481, 0.1846]], "relaxed_in": "r²SCAN+rVV10", "before_relaxation": {"source": "a measured one from the Crystallography Open Database", "space_group": "P-42_1c", "cell": {"a": 10.958, "c": 6.281}, "sites": [["Sn", "2a", 0, 0, 0], ["H", "8e", 0.0841, 0.4053, 0.3571], ["H", "8e", 0.1035, 0.6513, 0.5329], ["H", "8e", 0.1451, 0.1755, 0.6323], ["C", "8e", 0.0172, 0.8428, 0.1929], ["C", "8e", 0.0388, 0.3331, 0.3294], ["C", "8e", 0.0632, 0.6965, 0.4246], ["C", "8e", 0.1031, 0.8111, 0.334], ["O", "8e", 0.0712, 0.2457, 0.1843]]}}, "measured": ["Measured at 130 K: a = 10.958 Å and c = 6.281 Å (Gebauer et al., Dalton Trans., 2017; COD 7043356). The relaxed volume is 4.7% smaller. In the measured cell, the relaxed fractional coordinates put every atom but H within 0.14 Å of its measured place, and every H within 0.31 Å. A measured place of H is often rough, above all where it was found with X-rays, which hardly see H and put it too near the atom that it is bonded to."], "notes_on_the_results": {"notes": ["DFT reaches this structure both by itself and after a learned potential has taken the relaxation's first steps. No distortion of lower symmetry was looked for, except any that an order of spins or orbitals brings, so the crystal may be unstable against one.", "The strongest bonds, judged by their lengths, form separate SnH₁₂C₁₆O₄ groups, and the shortest contact between those is H–C at 2.57 Å. Between atoms other than H it is C–O at 3.26 Å.", "The formation energy is relative to grey Sn, H₂ molecules, graphite and O₂ molecules.", "No moments survive from a start with parallel spins.", "The band gap is indirect, from Z to Γ. The least direct gap lies at Γ."]}, "run_times": {"relaxation_and_ground_state": ["The learned potential PET-MAD, first guess at the structure, which DFT may not use (66 atoms): 23 s on 4 vCPUs (Intel Xeon).", "r²SCAN+rVV10 single point, 2 runs (66 atoms, spin-polarised): 14 s (12 k-points) and 14 s (16 k-points) on 16 vCPUs (Intel Xeon).", "r²SCAN+rVV10 single point (66 atoms, 8 k-points): 13 s on 4 vCPUs (Intel Xeon).", "r²SCAN+rVV10 relaxation, 4 runs (66 atoms): from 17 s (54 k-points, 2 steps) to 47 s (12 k-points, 11 steps) on 16 vCPUs (Intel Xeon), summing to 1.9 min.", "r²SCAN+rVV10 single point with band energies, 2 runs (66 atoms, 16 k-points): 10 s (bands at 6 k-points) and 20 s (bands at 32 k-points) on 16 vCPUs (Intel Xeon).", "r²SCAN+rVV10+SOC single point with band energies (66 atoms, 8 k-points, bands at 12 k-points): 87 s on 16 vCPUs (Intel Xeon).", "Together these used 72 vCPU-minutes."]}}